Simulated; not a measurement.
{"formula": "La3Ni6Zn5", "space_group": "Immm", "property": "plasma frequency and Fermi velocity", "method": {"name": "r²SCAN", "program": "The DFT code and BoltzTraP2 26.3.1", "known_error": "In our tests on 28 metals, its plasma frequencies missed the measured ones by 13% in the median and were mostly too high, most of all in the magnets Fe and FeSn, at 1.7 and 2.6 times the measured."}, "notes": ["BoltzTraP2 interpolated the bands from 1031 irreducible k-points. The sums over the Fermi surface are at 300 K, without spin–orbit coupling. The plasma frequency is Drude's, unscreened. All electrons are taken to have one mean free path λ, which isn't calculated. Correlations that make electrons heavier are left out."], "values": {"plasma_frequency_eV": 3.11, "rms_fermi_velocity_1e5_m_per_s": 3.24, "resistivity_times_mean_free_path_1e-16_ohm_m2": 17.6, "lowest_plasma_frequency_eV": 2.37, "highest_plasma_frequency_eV": 4.0, "resistivity_times_mean_free_path_along_best_axis_1e-16_ohm_m2": 10.7, "resistivity_times_mean_free_path_along_worst_axis_1e-16_ohm_m2": 30.9}, "structure": {"cell": {"a": 4.207, "b": 9.108, "c": 12.319}, "sites": [["La", "2a", 0, 0, 0], ["La", "4i", 0, 0, 0.316], ["Ni", "4h", 0, 0.2073, 0.5], ["Ni", "8l", 0, 0.2731, 0.1033], ["Zn", "2d", 0.5, 0, 0.5], ["Zn", "8l", 0, 0.3326, 0.3184]], "relaxed_in": "r²SCAN", "starting_structure": "a calculated one from the Alexandria database"}, "ground_state": {"method": "r²SCAN", "program": "dft", "energy_above_hull_meV_per_atom": 36, "magnetic_order": "none"}, "notes_on_the_results": {"notes": ["The plasma frequency is 4.00 eV along a, 2.74 along b and 2.37 along c, with a root mean square of 3.11. On their own k-mesh, these sums have 0.60 states per eV and atom at the Fermi level.", "The resistivity times λ is 10.7 × 10⁻¹⁶ Ω m² along a, 22.4 along b and 30.9 along c, with a harmonic mean of 17.6."]}, "run_times": {"this_property": ["r²SCAN single point with band energies, 8 runs (14 atoms, 288 k-points): from 13 s (bands at 64 k-points) to 62 s (bands at 516 k-points) on 16 vCPUs (AMD EPYC), summing to 4.7 min.", "BoltzTraP2, band interpolation and Boltzmann transport, 4 runs (14 atoms, 8 bands): from 2 s (64 irreducible k-points) to 6 s (1,031 irreducible k-points) on 4 vCPUs (AMD EPYC), summing to 13 s.", "Together these used 76 vCPU-minutes."]}}